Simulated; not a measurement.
{"formula": "Mg2CrTaN4", "space_group": "P2/m", "property": "effective masses", "method": {"name": "r²SCAN without spin–orbit coupling or phonons, as the bare bands' conductivity masses, averaged over each edge's carriers at 300 K", "program": "The DFT code and BoltzTraP2 26.3.1", "known_error": "We have no test on magnets, whose masses depend strongly on the functional."}, "notes": ["A carrier's mass is the harmonic mean over directions.", "The distance to the next band is the least at one k-point, among the states within 0.1 eV of the edge.", "The moments are held in their order, which a real crystal may have lost at 300 K. Another order, even of nearly the same energy, can halve or double a heavy mass.", "The remaining notes are on the crystal's structure and ground state.", "r²SCAN can choose the wrong magnetic order, or give one to a crystal that really has none."], "caution": "Some of these results are doubtful; see the notes after them.", "values": {"electron_mass_mₑ": 0.5, "electron_masses_by_direction_mₑ": {"along b": 0.26, "along [101]": 0.48, "at 2° from [10−1]": 9.6}, "electron_density_of_states_mass_mₑ": 1.3, "effective_density_of_conduction_states_at_300_K_per_cm3": 3.9e+19, "distance_to_the_next_conduction_band_of_its_spin_eV": 0.49, "hole_mass_mₑ": 1.4, "hole_masses_by_direction_mₑ": {"at 12° from a": 0.8, "along b": 2.0, "at 12° from the normal to the ab plane": 2.2}, "hole_density_of_states_mass_mₑ": 1.6, "effective_density_of_valence_states_at_300_K_per_cm3": 5.1e+19, "distance_to_the_next_valence_band_of_its_spin_eV": 0.27}, "structure": {"cell": {"a": 5.195, "b": 3.048, "c": 5.323, "beta": 108.79}, "sites": [["Mg", "1a", 0, 0, 0], ["Mg", "1e", 0.5, 0.5, 0], ["Cr", "1f", 0, 0.5, 0.5], ["Ta", "1g", 0.5, 0, 0.5], ["N", "2m", 0.2465, 0, 0.7339], ["N", "2n", 0.2581, 0.5, 0.2669]], "relaxed_in": "r²SCAN", "starting_structure": "a calculated one from the Alexandria database"}, "ground_state": {"method": "r²SCAN", "program": "dft", "energy_above_hull_meV_per_atom": 0, "magnetic_order": "antiferromagnetic"}, "notes_on_the_results": {"notes": ["The gap of these bands, 0.70 eV, is well under HSE06's, 1.64, but HSE06 can overstate the gaps of such compounds, so either may be the nearer.", "The magnetic cell is twice as large as the crystal's primitive cell. That folds the bands, so the next band can be the same one, brought from another wavevector.", "The remaining notes are on the crystal's structure and ground state.", "Without a U, the gap in r²SCAN of a compound with moments on an open d shell can be several times too narrow."]}, "run_times": {"this_property": ["r²SCAN single point with band energies, 5 runs (16 atoms, 216 k-points, spin-polarised): from 19 s (bands at 320 k-points) to 30 s (bands at 108 k-points) on 16 vCPUs (AMD EPYC), summing to 2.1 min.", "BoltzTraP2, band interpolation and Boltzmann transport (16 atoms, 6 bands, 619 irreducible k-points): 13 s on 4 vCPUs (AMD EPYC).", "Together these used 34 vCPU-minutes."]}}